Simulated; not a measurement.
{"formula": "HfVF6", "space_group": "C2/m", "property": "band gap", "method": {"name": "HSE06, without phonons or spin–orbit coupling, but for the values that name the coupling", "program": "dft", "known_error": "In our tests on 44 magnetic insulators of 3d metals, HSE06 missed the measured gap, mostly an edge of absorption, by 0.7 eV on average, and was usually too wide."}, "notes": ["Whether the gap is direct is judged in the zone of the magnetic cell, which is twice as large as the crystal's primitive cell and folds its bands.", "Excitations within a partly filled d shell can absorb light far below this gap.", "That is with the moments along c, and is only an estimate, since a magnet's band edges may be other states in the two methods.", "The remaining notes are on the crystal's structure and ground state.", "r²SCAN+U can choose the wrong magnetic order, or give one to a crystal that really has none."], "structure": {"cell": {"a": 9.853, "b": 5.761, "c": 5.687, "beta": 125.25}, "sites": [["Hf", "2a", 0, 0, 0], ["V", "2d", 0, 0.5, 0.5], ["F", "4i", 0.2454, 0, 0.1891], ["F", "8j", 0.0281, 0.2454, 0.2737]], "relaxed_in": "r²SCAN+U (U = 1 eV on V)", "starting_structure": "a calculated one from the Alexandria database"}, "values": {"band_gap_eV": 4.0, "gap_type": "indirect", "least_direct_gap_eV": 4.11, "band_gap_with_spin_orbit_eV": 3.97, "sizes_of_the_largest_moments_within_atomic_spheres_μB": {"V": 2.29}}, "ground_state": {"method": "r²SCAN+U", "program": "dft", "energy_above_hull_meV_per_atom": 0, "band_gap_eV": 3.12, "band_gap_with_spin_orbit_eV": 3.09, "magnetic_order": "antiferromagnetic"}, "notes_on_the_results": {"notes": ["The gap with spin–orbit coupling is HSE06's, less the 0.03 eV that the coupling takes from the gap in r²SCAN+U on this structure."]}, "run_times": {"this_property": ["HSE06 single point with band energies (16 atoms, 24 k-points, bands at 4 k-points, spin-polarised): 35 s on 16 vCPUs (AMD EPYC)."]}}